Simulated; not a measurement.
{"formula": "NaLi2AsO4", "space_group": "Pmn2_1", "property": "piezoelectric response", "method": {"name": "r²SCAN, from the Berry phases and stresses of strained cells, the Born charges and the vibrations at Γ, at 0 K", "program": "dft", "known_error": "In our tests of r²SCAN on three crystals like wurtzite, d₃₃ was 2 to 20% from the measured one, and a soft crystal's coefficients, or those whose electrons' and atoms' parts largely cancel, can be much further off."}, "notes": ["The coefficients are the independent ones of one domain, in Voigt's notation, with x along a and y in the plane of a and b. e is for a held strain, and d for a free crystal. Both change sign in the inverted crystal.", "The remaining notes are on the crystal's structure and ground state.", "The gap in r²SCAN is typically 20 to 30% too narrow, by our tests."], "structure": {"cell": {"a": 6.999, "b": 5.174, "c": 5.025}, "sites": [["Na", "2a", 0, 0.2149, 0], ["Li", "4b", 0.2497, 0.3209, 0.4847], ["As", "2a", 0, 0.8105, 0.4751], ["O", "2a", 0, 0.1332, 0.5384], ["O", "2a", 0, 0.7691, 0.1399], ["O", "4b", 0.1977, 0.6722, 0.6044]], "relaxed_in": "r²SCAN", "starting_structure": "a calculated one from the Materials Project"}, "values": {"largest_longitudinal_e_C_per_m2": 0.73, "largest_longitudinal_d_pC_per_N": 9.8, "largest_shear_d_pC_per_N": 14.7, "size_of_hydrostatic_d_pC_per_N": 3.1, "largest_longitudinal_g_mV_m_per_N": 155, "largest_thickness_coupling_k2_percent": 8.2, "largest_shear_thickness_coupling_k2_percent": 12.1, "largest_clamped_film_e31f_C_per_m2": 0.76, "largest_harvesting_figure_GPa": 9.9, "e_C_per_m2": {"e15": 0.21, "e24": 0.3, "e31": 0.42, "e32": 0.23, "e33": -0.73}, "d_pC_per_N": {"d15": 4.4, "d24": 14.7, "d31": 7.2, "d32": -0.5, "d33": -9.8}, "elastic_constants_GPa": {"C11": 132, "C12": 64.0, "C13": 52.1, "C22": 82.2, "C23": 20.1, "C33": 111, "C44": 20.2, "C55": 46.9, "C66": 48.7}}, "ground_state": {"method": "r²SCAN", "program": "dft", "energy_above_hull_meV_per_atom": 0, "magnetic_order": "none"}, "notes_on_the_results": {"notes": ["The longitudinal e is largest in size along c, at −0.73 C/m². Of that, +0.23 comes from the electrons with the atoms held, and −0.96 from the atoms' shifts, to which the vibration at 793 cm⁻¹ (82% O and 18% As, by kinetic energy) gives −0.54.", "A plate's most nearly longitudinal thickness vibration has a coupling k² of up to 8.2%, with the plate's normal along c. Along it, the static permittivity with the cell held is 6.0, and the stiffness against stretching is 111 GPa. A shear thickness vibration's k² is up to 12.1%, with the normal along (x, y, z) = (0.54, 0.00, 0.84). Its motion is along (x, y, z) = (0.79, 0.00, −0.61), with an e of 0.50 C/m² in size and a stiffness at zero field of 36.0 GPa. The static permittivity along that normal is 5.7.", "In a film that its substrate holds in the plane, the transverse coefficient e₃₁,f, which is the charge on its faces for a stretch in the plane, is up to 0.76 C/m² in size, with the film's normal along c. With that normal, e₃₁,f is +0.76 C/m² for a stretch along (x, y, z) = (1.00, 0.00, 0.00), against +0.36 for one across that. Of the +0.76, −0.28 comes from the electrons with the atoms held, and +1.04 from the atoms' shifts. The harvesting figure e₃₁,f²/ε is up to 9.9 GPa, with the normal along c, where the film's relative permittivity is 6.5.", "In size, the largest longitudinal d is 9.8 pC/N, along c. The largest voltage coefficient g of a plate with electrodes on its faces, which is d over the free crystal's permittivity, both along its normal, is 155 mV m/N, along c. The largest shear coefficient of any cut is 14.7 pC/N in size, with the field along b, and the shear in a plane that contains the field. The hydrostatic coefficient, which is the polarisation that an equal pressure on all sides gives, is 3.1 pC/N in size. For a field along the polar axis, in whichever sense gives the larger result, the least of the three principal strain coefficients is −7.2 pC/N."]}, "run_times": {"this_property": ["r²SCAN DFPT Γ-point phonons, permittivity and Born charges with their ground state (16 atoms, 72 k-points, further k-points of its own for the field's response): 30 s on 16 vCPUs (AMD EPYC).", "r²SCAN single point with Berry-phase polarisation, 7 runs (16 atoms, 100 k-points): 13 to 17 s each on 4 vCPUs (AMD EPYC), summing to 1.8 min.", "Together these used 15 vCPU-minutes."]}}